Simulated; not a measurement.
{"formula": "KLa2RuO6", "space_group": "P2_1/c", "property": "Mössbauer parameters", "of": {"nucleus": "99Ru"}, "method": {"name": "r²SCAN", "program": "dft", "known_error": "In our tests its isomer shifts missed 11 measured ones by 0.06 mm/s on average, of a range of 1.9."}, "notes": ["The parameters are for atoms at rest. Velocities are for the γ ray of 89.4 keV. The coupling is eQVzz, for the excited level's tabulated quadrupole moment Q of +231 mb (Stone, IAEA, INDC(NDS)-0833, 2021).", "The hyperfine field rests on the calculated magnetic order, leaves out its orbital and dipolar parts, which can be as large, and isn't given as a value. In our tests on two oxides, with parallel spins, it was 0.9 and 2.9 times the measured one.", "The isomer shift is against Ru metal, from the density at the nucleus by a straight line that is fitted to the measured shifts of 11 sites. Four of those are complex ions, which we calculated in salts of our own choice. We haven't compared this nucleus's calculated couplings with measured ones.", "The gradients are those of the magnetic state, whose order, uneven filling of the orbitals or slight distortion can give a site a gradient or an asymmetry that the structure's symmetry forbids.", "The gradient at Ru depends on how its open d shell is filled, which spin–orbit coupling, left out here, can change. In our tests on four salts of Fe with nearly degenerate d orbitals, the splittings were mostly 1.6 to 3 times too large.", "The remaining notes are on the crystal's structure and ground state.", "r²SCAN can choose the wrong magnetic order, or give one to a crystal that really has none."], "caution": "The crystal's structure or ground state is in some doubt; see the notes after the results.", "values": {"sites": {"Ru": {"isomer_shift_mm_per_s": 0.05, "quadrupole_coupling_mm_per_s": -0.27, "Vzz_1e21_V_per_m2": -3.54, "asymmetry": 0.36, "Vzz_axis": "towards a neighbouring O", "contact_hyperfine_field_T": null}}}, "structure": {"cell": {"a": 5.685, "b": 6.244, "c": 9.967, "beta": 123.04}, "sites": [["K", "2a", 0, 0, 0], ["La", "4e", 0.2165, 0.0551, 0.7345], ["Ru", "2d", 0.5, 0, 0.5], ["O", "4e", 0.1717, 0.1534, 0.4626], ["O", "4e", 0.2562, 0.746, 0.399], ["O", "4e", 0.4253, 0.0934, 0.2918]], "relaxed_in": "r²SCAN", "starting_structure": "a guess, made by putting other elements into a known structure and scaling its cell"}, "ground_state": {"method": "r²SCAN", "program": "dft", "energy_above_hull_meV_per_atom": 30, "magnetic_order": "antiferromagnetic"}, "notes_on_the_results": {"notes": ["At Ru the calculation gives a contact hyperfine field of size 50.1 T.", "By Löwdin's projections, Ru's d orbitals hold 5.94 electrons, and dxy + dx²−y² − (dxz + dyz)/2 − dz² is −0.01, with z along the axis of Vzz. These counts move charge from anions to cations, so they compare only between sites with like neighbours, and to about 0.03 electron. A positive imbalance makes Vzz more positive, but uneven p orbitals, which aren't counted, often outweigh it.", "The remaining notes are on the crystal's structure and ground state.", "The crystal's relaxation moved far from the starting structure.", "Without a U, the gap in r²SCAN of a compound with moments on an open d shell can be several times too narrow.", "The ground state leaves out spin–orbit coupling, which is strong on Ru, and can change or remove the moments, and with them the order and any gap."]}, "run_times": {"this_property": ["r²SCAN single point with electric field gradients (40 atoms, 72 k-points, spin-polarised): 98 s on 16 vCPUs (Intel Xeon).", "r²SCAN single point (40 atoms, 72 k-points, spin-polarised): 2.3 min on 16 vCPUs (Intel Xeon).", "Together these used 63 vCPU-minutes."]}}